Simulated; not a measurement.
{"material": "amorphous SiO₂/largely crystalline HfO₂ with an oxide layer of 50% Ca and 50% La", "family": "dipole layers between amorphous silica and largely crystalline hafnia", "design": {"dopant": "Ca", "codopant": "La", "share": 50}, "added_cations_1e14_per_cm2": {"Ca": 3.63, "La": 3.63}, "method": "Learned potentials made this structure. NEP89 quenched the two films, and PET-MAD relaxed them, and then, with every mass set to 25 u, melted the middle of the stack at 5000 K, held it at 3200 K for 4.5 ps, cooled it to 1400 K in 9 ps and then to 100 K, and relaxed it. r²SCAN at 500 eV (PAW, Γ point, dipole correction) then relaxed it for up to 12 steps, towards 0.12 eV/Å. Atoms tagged 0 stayed where the potentials put them, and those tagged 2 moved as one body. The undoped stacks' and crystalline oxides' values were calculated beforehand in the DFT code, with the same PAW files. A threshold shift is the vacuum step of a blank, which is the same stack with a layer of HfO₂, less this stack's.", "check_against_measurements": "This method missed its check: for six elements, differences between mean shifts were 0.32 V off, where 0.25 was allowed and predicting no change gives 0.44. That supports a large change's direction, and not its size. The other quantities are unchecked. No measured shift was compared for Ca.", "limits": "There is no silicon channel, gate metal or fixed charge, and the layer was put at the interface by hand. The potentials have no explicit long-range electrostatics. PET-MAD's energies favour large dipoles more than r²SCAN's do, so it probably exaggerates differences between layers. The slab's free faces can set its gap. The melt's height is fixed by an assumed volume for each oxide, which the added thickness mostly repeats.", "note": "This is one small glass. Its step scatters from glass to glass by 0.6 to 1.2 V, depending on the layer, so only the mean of many is a prediction. A state's shares are as the DFT code divides it among the atoms, and another division would give other shares.", "zero_of_the_shifts": "The blank only adds HfO₂ to HfO₂, which should shift nothing, yet its vacuum step lies 0.26 ± 0.05 V from that of the stack with no layer, for an unknown cause. So the zero of these shifts is unsure by about that much, and those from the blank were mostly more negative than the measured ones.", "threshold_shift_of_all_cells_V": {"mean": -0.722, "standard_error": 0.076, "cells": 127, "mean_from_the_stack_with_no_layer": -0.454}, "r2SCAN": {"vacuum_step_hafnia_less_silica_eV": -0.165, "slab_gap_eV": 4.408, "highest_filled_state_shares": {"O": 0.95, "Si": 0.0, "Hf": 0.05, "La": 0.0, "Ca": 0.0}, "lowest_empty_state_shares": {"O": 0.67, "Si": 0.2, "Hf": 0.05, "La": 0.04, "Ca": 0.04}, "threshold_shift_V": -0.602, "largest_force_left_eV_per_angstrom": 0.101, "dopants": {"Ca": {"effective_coordination_number": 4.55, "oxygen_bond_angstrom": 2.31, "share_of_its_oxygens_on_Si": 0.8, "share_of_its_oxygens_on_Hf": 0.27}, "La": {"effective_coordination_number": 5.56, "oxygen_bond_angstrom": 2.447, "share_of_its_oxygens_on_Si": 0.22, "share_of_its_oxygens_on_Hf": 0.87}}, "Si_O_Si_bridges": 41, "oxygens_on_one_Si": 14, "O_O_bonds": 0}, "structure_from_the_learned_potentials": {"cell_angstrom": [10.5, 10.5, 29.0], "elements": "O Si Si O O Si Si O O Si O O O O O O Si Si O O O O O Si O O O O O Si O O Si Si Si O O O O O Si O Si O O Si O Si O O O O O O Si Si Si O Si O Si O O O O O Si Si Si O O O O O Hf O O O O O Hf O Hf O Hf O O O O Hf O O O O O Hf O Hf Hf O Hf O O Hf Hf O O O O Hf O O Hf O O Hf Hf O Hf Hf O Hf Hf O O O Hf O O O O Hf O Hf O O Hf Hf O O O O O O O La La O O Ca Ca O Ca O La O Ca O La O O O", "tags": "100010010110110111110011000011111010011100101100100110011100101100100111222212212121221211222221122221211212112212211212111111212112211222111111111111111111111111", "positions_angstrom": [[1.155, 3.73, 15.061], [0.858, 0.258, 6.498], [0.683, 7.931, 6.15], [0.767, 7.976, 7.781], [7.516, 4.834, 13.124], [5.648, 7.048, 6.405], [1.409, 3.101, 6.564], [4.651, 1.705, 14.196], [6.904, 7.275, 5.353], [3.986, 0.573, 15.093], [0.077, 0.08, 12.268], [8.52, 2.298, 8.026], [6.899, 8.542, 14.097], [4.527, 9.537, 14.881], [2.857, 6.079, 7.87], [2.676, 0.368, 11.535], [5.239, 8.209, 14.116], [7.798, 9.257, 15.318], [9.592, 8.109, 12.042], [2.258, 8.378, 9.542], [10.346, 3.455, 6.305], [1.143, 9.414, 5.616], [4.477, 0.998, 16.609], [9.621, 9.533, 11.423], [4.306, 6.373, 5.749], [8.108, 4.556, 6.804], [7.948, 8.412, 7.437], [8.141, 2.042, 5.553], [8.17, 10.244, 11.227], [7.741, 2.677, 9.469], [9.346, 5.451, 11.409], [0.681, 6.322, 9.646], [2.879, 4.857, 11.569], [8.178, 8.204, 5.817], [6.732, 0.049, 10.594], [1.36, 10.481, 8.021], [1.685, 6.778, 5.623], [0.688, 1.748, 10.383], [6.335, 9.394, 9.449], [4.7, 7.872, 12.686], [8.206, 0.493, 6.106], [6.148, 6.028, 7.553], [8.608, 4.187, 12.163], [6.993, 0.261, 7.201], [9.803, 3.65, 13.23], [1.259, 1.052, 11.757], [1.627, 2.932, 8.15], [8.802, 3.104, 6.63], [10.239, 9.477, 9.88], [5.395, 8.51, 7.134], [6.852, 3.969, 9.056], [8.295, 3.063, 11.001], [3.071, 6.19, 10.6], [9.749, 0.4, 6.621], [2.838, 5.842, 6.276], [1.101, 3.105, 9.639], [9.816, 5.517, 9.863], [1.635, 4.946, 12.699], [6.639, 9.308, 7.87], [1.596, 1.596, 5.93], [0.939, 3.648, 13.436], [2.412, 4.269, 5.991], [4.16, 4.31, 12.329], [6.776, 1.439, 9.754], [9.667, 7.594, 5.627], [8.064, 9.692, 5.112], [2.216, 6.712, 9.294], [0.899, 9.18, 8.872], [7.376, 5.182, 8.122], [8.55, 5.976, 8.952], [10.26, 4.003, 9.474], [2.33, 3.746, 10.481], [4.549, 6.528, 22.077], [4.219, 8.278, 23.888], [3.071, 10.028, 23.462], [7.028, 4.778, 23.842], [0.485, 2.985, 17.995], [9.472, 8.281, 23.885], [7.071, 10.032, 21.882], [9.485, 6.177, 15.796], [0.407, 1.278, 22.356], [8.258, 5.664, 18.487], [5.664, 4.778, 22.363], [6.199, 10.457, 18.088], [3.074, 3.028, 23.46], [1.776, 4.784, 23.838], [3.061, 2.716, 18.074], [7.077, 6.522, 21.88], [7.351, 0.288, 15.471], [7.17, 9.909, 19.752], [4.547, 3.028, 22.069], [4.545, 10.031, 22.077], [9.798, 6.532, 22.072], [1.774, 1.278, 23.828], [9.472, 4.784, 23.888], [1.944, 10.163, 19.732], [3.659, 9.765, 18.828], [8.327, 6.529, 23.465], [5.662, 1.28, 22.367], [9.47, 1.274, 23.884], [8.325, 3.029, 23.47], [1.47, 0.451, 17.776], [1.821, 3.032, 21.876], [1.792, 3.056, 19.732], [1.792, 2.242, 16.526], [7.077, 3.029, 21.884], [0.451, 6.576, 18.046], [9.797, 3.032, 22.08], [0.533, 1.259, 20.092], [0.513, 9.877, 15.864], [9.791, 10.028, 22.067], [7.03, 8.278, 23.834], [9.923, 1.061, 18.172], [1.821, 10.026, 21.875], [1.826, 6.528, 21.875], [4.501, 1.179, 18.78], [6.863, 6.574, 19.708], [4.216, 1.283, 23.888], [1.683, 6.398, 19.627], [3.074, 6.527, 23.463], [8.551, 0.825, 19.624], [6.507, 1.773, 16.463], [4.374, 4.726, 18.142], [3.699, 4.644, 16.298], [8.28, 2.23, 17.457], [8.224, 8.173, 19.298], [0.412, 4.782, 22.361], [5.649, 6.316, 18.111], [1.778, 8.28, 23.832], [7.51, 8.277, 16.586], [1.105, 8.324, 20.148], [8.325, 10.028, 23.464], [7.028, 1.283, 23.843], [9.105, 7.286, 17.586], [5.824, 8.296, 20.216], [4.218, 4.774, 23.883], [0.411, 8.282, 22.357], [5.66, 8.28, 22.364], [9.375, 9.113, 14.881], [3.068, 1.379, 20.189], [5.985, 4.792, 20.234], [5.895, 1.214, 20.272], [3.066, 6.672, 18.111], [10.426, 1.416, 16.032], [4.975, 7.026, 15.196], [1.857, 6.233, 16.1], [7.542, 3.117, 19.619], [0.582, 4.736, 20.253], [6.87, 3.432, 15.508], [3.972, 9.053, 11.078], [4.28, 1.958, 12.055], [5.506, 0.134, 11.577], [8.677, 6.988, 13.575], [1.541, 2.28, 12.83], [9.074, 3.901, 15.888], [2.34, 0.674, 15.201], [5.322, 4.739, 14.36], [1.788, 8.417, 15.833], [4.833, 8.34, 17.319], [9.87, 9.557, 17.506], [3.053, 4.704, 19.688], [5.657, 2.93, 18.112]]}, "structure_after_r2SCAN": {"cell_angstrom": [10.5, 10.5, 29.0], "elements": "O Si Si O O Si Si O O Si O O O O O O Si Si O O O O O Si O O O O O Si O O Si Si Si O O O O O Si O Si O O Si O Si O O O O O O Si Si Si O Si O Si O O O O O Si Si Si O O O O O Hf O O O O O Hf O Hf O Hf O O O O Hf O O O O O Hf O Hf Hf O Hf O O Hf Hf O O O O Hf O O Hf O O Hf Hf O Hf Hf O Hf Hf O O O Hf O O O O Hf O Hf O O Hf Hf O O O O O O O La La O O Ca Ca O Ca O La O Ca O La O O O", "tags": "100010010110110111110011000011111010011100101100100110011100101100100111222212212121221211222221122221211212112212211212111111212112211222111111111111111111111111", "positions_angstrom": [[1.063, 3.505, 14.972], [0.858, 0.258, 6.498], [0.683, 7.931, 6.15], [0.767, 7.976, 7.781], [7.486, 4.664, 13.052], [5.648, 7.048, 6.405], [1.409, 3.101, 6.564], [4.52, 1.466, 14.036], [6.904, 7.275, 5.353], [3.787, 0.305, 14.849], [0.09, -0.04, 12.219], [8.52, 2.298, 8.026], [6.695, 8.247, 13.856], [4.35, 9.295, 14.625], [2.857, 6.079, 7.87], [2.62, 0.324, 11.289], [5.036, 7.96, 13.882], [7.579, 8.986, 15.071], [9.488, 8.013, 11.857], [2.237, 8.352, 9.538], [10.346, 3.455, 6.305], [1.143, 9.414, 5.616], [4.198, 0.722, 16.381], [9.574, 9.478, 11.359], [4.306, 6.373, 5.749], [8.108, 4.556, 6.804], [7.948, 8.412, 7.437], [8.141, 2.042, 5.553], [8.163, 10.273, 11.197], [7.7, 2.642, 9.436], [9.321, 5.362, 11.394], [0.639, 6.335, 9.641], [2.843, 4.789, 11.544], [8.178, 8.204, 5.817], [6.714, 0.044, 10.584], [1.36, 10.481, 8.021], [1.685, 6.778, 5.623], [0.558, 1.728, 10.341], [6.335, 9.378, 9.441], [4.507, 7.655, 12.443], [8.206, 0.493, 6.106], [6.148, 6.028, 7.553], [8.594, 4.058, 12.101], [6.993, 0.261, 7.201], [9.795, 3.473, 13.097], [1.216, 0.97, 11.645], [1.627, 2.932, 8.15], [8.802, 3.104, 6.63], [10.199, 9.49, 9.819], [5.395, 8.51, 7.134], [6.852, 3.969, 9.056], [8.309, 2.957, 10.931], [3.013, 6.11, 10.573], [9.749, 0.4, 6.621], [2.838, 5.842, 6.276], [1.031, 3.079, 9.618], [9.787, 5.516, 9.854], [1.624, 4.841, 12.714], [6.639, 9.308, 7.87], [1.596, 1.596, 5.93], [0.911, 3.498, 13.357], [2.412, 4.269, 5.991], [4.14, 4.213, 12.245], [6.705, 1.423, 9.714], [9.667, 7.594, 5.627], [8.064, 9.692, 5.112], [2.18, 6.684, 9.291], [0.899, 9.18, 8.872], [7.376, 5.182, 8.122], [8.525, 5.994, 8.951], [10.23, 4.018, 9.404], [2.257, 3.679, 10.481], [4.301, 6.199, 21.792], [3.971, 7.948, 23.603], [2.822, 9.698, 23.177], [6.78, 4.449, 23.556], [0.272, 2.648, 17.736], [9.224, 7.951, 23.6], [6.823, 9.702, 21.597], [9.349, 5.933, 15.533], [0.159, 0.949, 22.07], [8.107, 5.341, 18.195], [5.416, 4.448, 22.078], [5.96, 10.131, 17.824], [2.826, 2.698, 23.174], [1.528, 4.454, 23.553], [2.856, 2.444, 17.846], [6.828, 6.193, 21.595], [7.104, 0.004, 15.213], [6.945, 9.591, 19.48], [4.299, 2.699, 21.784], [4.297, 9.701, 21.792], [9.55, 6.202, 21.787], [1.526, 0.949, 23.543], [9.223, 4.454, 23.603], [1.712, 9.838, 19.461], [3.43, 9.449, 18.578], [8.079, 6.199, 23.18], [5.414, 0.951, 22.081], [9.221, 0.944, 23.598], [8.077, 2.7, 23.185], [1.282, 0.131, 17.483], [1.573, 2.703, 21.59], [1.555, 2.746, 19.47], [1.633, 1.893, 16.314], [6.829, 2.699, 21.598], [0.293, 6.269, 17.767], [9.549, 2.703, 21.794], [0.301, 0.925, 19.802], [0.321, 9.598, 15.536], [9.543, 9.699, 21.782], [6.782, 7.948, 23.548], [9.706, 0.726, 17.88], [1.573, 9.696, 21.59], [1.578, 6.198, 21.59], [4.268, 0.866, 18.533], [6.696, 6.254, 19.424], [3.968, 0.953, 23.602], [1.473, 6.075, 19.372], [2.825, 6.198, 23.178], [8.33, 0.484, 19.326], [6.271, 1.516, 16.177], [4.199, 4.447, 17.965], [3.625, 4.388, 16.081], [8.061, 1.891, 17.18], [8.023, 7.868, 19.024], [0.164, 4.453, 22.076], [5.516, 6.002, 17.819], [1.53, 7.951, 23.547], [7.333, 7.988, 16.329], [0.871, 8.001, 19.873], [8.077, 9.698, 23.179], [6.779, 0.953, 23.558], [8.95, 7.002, 17.322], [5.607, 7.953, 19.904], [3.97, 4.444, 23.597], [0.163, 7.952, 22.072], [5.411, 7.95, 22.078], [9.146, 8.87, 14.594], [2.832, 1.052, 19.928], [5.735, 4.483, 19.921], [5.68, 0.888, 19.997], [2.919, 6.35, 17.905], [10.245, 1.124, 15.752], [4.72, 6.793, 14.961], [1.753, 5.964, 15.851], [7.318, 2.77, 19.346], [0.339, 4.419, 19.966], [6.724, 3.172, 15.28], [3.973, 9.04, 10.948], [4.211, 1.898, 11.928], [5.485, 0.084, 11.56], [8.611, 6.806, 13.399], [1.567, 2.168, 12.725], [8.929, 3.651, 15.745], [2.145, 0.39, 14.884], [5.225, 4.59, 14.295], [1.578, 8.131, 15.48], [4.669, 8.045, 17.125], [9.702, 9.237, 17.208], [2.822, 4.386, 19.474], [5.454, 2.606, 17.85]]}, "run_times": ["melt and quench of 2 cells with the learned potential PET-MAD, 64 runs (162 atoms): 2,109 to 5,651 s each on 4 vCPUs (AMD EPYC, Intel Xeon).", "r²SCAN relaxation, 128 runs (162 atoms): 99 to 1,797 s each on 16 vCPUs (AMD EPYC, Intel Xeon).", "HSE06 single point, 4 runs (162 atoms): 420 to 709 s each on 16 vCPUs (AMD EPYC)."]}